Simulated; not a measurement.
{"material": "La₀.₅Y₀.₅AlO₃/Ba₀.₅Sr₀.₅TiO₃ on Ba₀.₅Sr₀.₅GeO₃(001)", "family": "junctions of perovskite oxides", "design": {"substrate": "Ba0.5Sr0.5GeO3", "face": "001", "first": "La0.5Y0.5AlO3", "second": "Ba0.5Sr0.5TiO3"}, "junction": "La₀.₅Y₀.₅AlO₃/Ba₀.₅Sr₀.₅TiO₃ on Ba₀.₅Sr₀.₅GeO₃(001)", "structure": "perovskite", "substrate": "Ba₀.₅Sr₀.₅GeO₃", "face": "(001)", "method": {"program": "dft", "version": "0.2.0 for most permittivities and relaxations of superlattices", "settings": "PAW at 520 eV. Each layer is relaxed in r²SCAN as a strained bulk crystal. Its band edges are those of a dielectric-dependent hybrid, which is PBE0 with its share of exact exchange set once to the inverse of the layer's electronic permittivity in r²SCAN. r²SCAN adds the shifts from a finer k-mesh and from spin–orbit coupling. The potentials at the atoms of an r²SCAN superlattice line up the two layers, whose middles are held while the interfaces relax, and the barriers are the mean of its two interfaces'."}, "check_against_measurements": {"summary": "The barrier for holes was compared with five measured junctions (Schafranek et al., 2011; Treske et al., 2015; Baniecki et al., 2017; Kim et al., 2019; Hoffmann et al., 2026), which are too few for a verdict. Two of the five are photoemission values that their authors think 0.3 and 0.4 eV too small, and two more junctions were left out since laboratories disagree. Its mean error was 0.58 eV in a value, more than the measured values' mean size of 0.34 eV, and 0.43 eV in a change between two junctions, which beats predicting no change (0.73 eV) only through one of the five. Two barriers calculated as 1.1 eV were measured as 0.16 and 0.30 eV, and one calculated as −0.54 eV as 0.15 eV. HSE06, which hadn't been chosen beforehand, did better on the same five, with 0.37 eV in a value and 0.16 eV in a change. The barrier for electrons did worse than predicting no change, with a mean error of 1.2 eV on six junctions, whose values were derived from valence offsets and gaps, or from tunnelling fits that their authors call underestimates (Kim et al., 2017 and 2019; Cho et al., 2021). Alloys and the gaps are unchecked.", "properties": {"barrier for holes": {"bar": "missed, with too few cases, an error in a change of 0.43 eV, against a bar of 0.35 and 0.73 for predicting no change, and an error in a value of 0.58 eV, against a bar of 0.17", "least_change_taken_as_resolved": "0.75 eV"}}, "failed": {"barrier for electrons": "an error in a change of 0.83 eV, against a bar of 0.13 and 0.27 for predicting no change"}}, "warnings": "An alloy is one small ordered cell, the interfaces are undoped, and the atoms don't vibrate. Whether a layer could be grown, or would relax its strain, separate or take another structure, is untested. Each bulk layer keeps a centre of inversion, so a ferroelectric is calculated unpolarised. The superlattice's free planes can polarise. In five junctions with a titanate, barring their moves in the plane changed the r²SCAN line-up by up to 0.05 eV. Relaxed in the DFT code's r²SCAN, eleven alloys' lattice constants lay from 0.1% below to 0.8% above the interpolated ones, so an alloy's strains can be out by that much. Two B cations in equal amounts are in rock-salt order, whose gap may be far from a random alloy's. The layers share an AO plane at one interface and a BO₂ plane at the other, and the barriers are the mean of the two. Those planes leave no charge even where the cations' valences differ, so any electron gas is left out.", "definitions": "The barrier for electrons is the second layer's conduction edge less the first's, and that for holes is the first's valence edge less the second's. Of the four methods, the last is the result, and the only one that the check against measurements speaks of. The substrate only sets the lattice in the plane. Strain is positive under tension, against a lattice that in an alloy is interpolated linearly between calculated ones.", "barriers_from_the_first_layer_into_the_second_eV": {"r²SCAN": {"electrons": -2.679, "holes": 0.046}, "HSE06": {"electrons": -2.521, "holes": -0.042}, "dielectric-dependent hybrid": {"electrons": -2.772, "holes": -0.455}, "that hybrid with spin–orbit coupling": {"electrons": -2.785, "holes": -0.453}}, "calculated_alignment": "straddling (type I)", "layers": [{"material": "La₀.₅Y₀.₅AlO₃", "is_an_ordered_model_of_an_alloy": true, "strains_along_the_cell_vectors_in_the_plane_percent": [2.98, 2.98], "principal_strains_in_the_plane_percent": [2.98, 2.98], "strain_along_the_growth_percent": -2.09, "mean_bonds_A": {"Al–O": 1.933}, "mean_B_O_B_angles_degrees": {"in the plane": 160.1, "across the plane": 155.7}, "electronic_permittivity_r2scan": 4.12, "share_of_exact_exchange": 0.243, "orbitals_of_the_edges_r2scan": {"valence": {"O 2p": 0.941, "La 5p": 0.012, "La 5d": 0.032, "Y 4d": 0.008}, "conduction": {"O 2s": 0.04, "O 2p": 0.086, "La 5d": 0.489, "La 4f": 0.047, "Y 4d": 0.334}}, "gap_eV": {"r²SCAN": 4.833, "HSE06": 5.843, "dielectric-dependent hybrid": 6.535, "that hybrid with spin–orbit coupling": 6.536}, "structure_before_relaxing_A": {"symbols": ["O", "O", "O", "O", "O", "O", "O", "O", "O", "O", "O", "O", "Al", "Al", "Al", "Al", "La", "Y", "La", "Y"], "cell": [[5.46, 0.0, 0.0], [0.0, 5.46, 0.0], [0.0, 0.0, 7.366069]], "positions": [[1.2285, 1.5015, -0.18418], [3.9585, 1.2285, 0.18418], [1.5015, 4.2315, -0.18418], [4.2315, 3.9585, 0.18418], [0.272958, 0.0, 1.841517], [2.457042, 2.73, 1.841517], [1.2285, 1.5015, 3.867215], [3.9585, 1.2285, 3.498854], [1.5015, 4.2315, 3.867215], [4.2315, 3.9585, 3.498854], [-0.272958, 0.0, 5.524551], [3.002958, 2.73, 5.524551], [0.0, 0.0, 0.0], [2.73, 2.73, 0.0], [0.0, 0.0, 3.683034], [2.73, 2.73, 3.683034], [2.73, 0.0, 1.841517], [0.0, 2.73, 1.841517], [2.73, 0.0, 5.524551], [0.0, 2.73, 5.524551]]}, "structure_after_relaxing_A": {"symbols": ["O", "O", "O", "O", "O", "O", "O", "O", "O", "O", "O", "O", "Al", "Al", "Al", "Al", "La", "Y", "La", "Y"], "cell": [[5.46, 0.0, 0.0], [0.0, 5.46, 0.0], [0.0, 0.0, 7.340179]], "positions": [[1.18827, 1.546754, 7.039797], [3.977976, 1.242654, 0.231081], [1.482024, 4.217346, 7.109098], [4.27173, 3.913246, 0.300382], [0.327507, 0.165526, 1.835045], [2.30547, 2.721962, 1.835045], [1.18827, 1.546754, 3.970472], [3.977976, 1.242654, 3.439008], [1.482024, 4.217346, 3.901171], [4.27173, 3.913246, 3.369707], [5.132493, -0.165526, 5.505134], [3.15453, 2.738038, 5.505134], [-0.0, -0.0, 0.0], [2.73, 2.73, 0.0], [-0.0, -0.0, 3.670089], [2.73, 2.73, 3.670089], [2.753115, -0.133721, 1.835045], [-0.018453, 2.515519, 1.835045], [2.706885, 0.133721, 5.505134], [0.018453, 2.944481, 5.505134]]}}, {"material": "Ba₀.₅Sr₀.₅TiO₃", "is_an_ordered_model_of_an_alloy": true, "strains_along_the_cell_vectors_in_the_plane_percent": [-2.26, -2.26], "principal_strains_in_the_plane_percent": [-2.26, -2.26], "strain_along_the_growth_percent": 1.6, "mean_bonds_A": {"Ti–O": 1.956}, "mean_B_O_B_angles_degrees": {"in the plane": 178.3, "across the plane": 180.0}, "electronic_permittivity_r2scan": 5.8, "share_of_exact_exchange": 0.172, "orbitals_of_the_edges_r2scan": {"valence": {"O 2p": 0.999}, "conduction": {"Ti 3d": 1.0}}, "gap_eV": {"r²SCAN": 2.199, "HSE06": 3.28, "dielectric-dependent hybrid": 3.308, "that hybrid with spin–orbit coupling": 3.298}, "structure_before_relaxing_A": {"symbols": ["O", "O", "O", "O", "O", "O", "O", "O", "O", "O", "O", "O", "Ti", "Ti", "Ti", "Ti", "Ba", "Sr", "Ba", "Sr"], "cell": [[5.46, 0.0, 0.0], [0.0, 5.46, 0.0], [0.0, 0.0, 8.008885]], "positions": [[1.2285, 1.5015, -0.200217], [3.9585, 1.2285, 0.200217], [1.5015, 4.2315, -0.200217], [4.2315, 3.9585, 0.200217], [0.273007, 0.0, 2.002221], [2.456993, 2.73, 2.002221], [1.2285, 1.5015, 4.20466], [3.9585, 1.2285, 3.804226], [1.5015, 4.2315, 4.20466], [4.2315, 3.9585, 3.804226], [-0.273007, 0.0, 6.006664], [3.003007, 2.73, 6.006664], [0.0, 0.0, 0.0], [2.73, 2.73, 0.0], [0.0, 0.0, 4.004443], [2.73, 2.73, 4.004443], [2.73, 0.0, 2.002221], [0.0, 2.73, 2.002221], [2.73, 0.0, 6.006664], [0.0, 2.73, 6.006664]]}, "structure_after_relaxing_A": {"symbols": ["O", "O", "O", "O", "O", "O", "O", "O", "O", "O", "O", "O", "Ti", "Ti", "Ti", "Ti", "Ba", "Sr", "Ba", "Sr"], "cell": [[5.46, 0.0, 0.0], [0.0, 5.46, 0.0], [0.0, 0.0, 8.026681]], "positions": [[1.344354, 1.38565, 8.02682], [4.114879, 1.384893, -7e-05], [1.345121, 4.075107, 8.026751], [4.115646, 4.07435, -0.000139], [-0.000101, -2.2e-05, 2.00667], [2.730203, 2.730006, 2.00667], [1.344354, 1.38565, 4.013201], [4.114879, 1.384893, 4.01341], [1.345121, 4.075107, 4.01327], [4.115646, 4.07435, 4.01348], [5.460101, 2.2e-05, 6.02001], [2.729797, 2.729994, 6.02001], [-0.0, 0.0, 0.0], [2.73, 2.73, 0.0], [-0.0, 0.0, 4.01334], [2.73, 2.73, 4.01334], [2.729988, 1.4e-05, 2.00667], [3.2e-05, 2.73, 2.00667], [2.730012, -1.4e-05, 6.02001], [-3.2e-05, 2.73, 6.02001]]}}], "superlattice": {"thicknesses_A": {"Ba₀.₅Sr₀.₅TiO₃": 22.1, "La₀.₅Y₀.₅AlO₃": 23.9}, "atoms_held": [1, 3, 6, 8, 11, 14, 17, 20, 23, 26, 29, 31, 34, 36, 39, 42, 45, 48, 51, 53, 56, 59, 63, 66, 70, 73, 76, 79, 82, 85, 89, 92, 95, 98, 102, 105, 108, 111, 115, 118], "structure_before_relaxing_A": {"symbols": ["O", "O", "O", "O", "O", "O", "O", "O", "O", "O", "O", "O", "O", "O", "O", "O", "O", "O", "O", "O", "O", "O", "O", "O", "O", "O", "O", "O", "O", "O", "O", "O", "O", "Ti", "Ti", "Ti", "Ti", "Ti", "Ti", "Ti", "Ti", "Ti", "Ti", "Ti", "Ba", "Ba", "Ba", "Sr", "Sr", "Sr", "Ba", "Ba", "Sr", "Sr", "Sr", "O", "O", "O", "O", "O", "O", "O", "O", "O", "O", "O", "O", "O", "O", "O", "O", "O", "O", "O", "O", "O", "O", "O", "O", "O", "O", "O", "O", "O", "O", "O", "O", "O", "O", "O", "O", "O", "O", "O", "Al", "Al", "Al", "Al", "Al", "Al", "Al", "Al", "Al", "Al", "Al", "Al", "Al", "La", "La", "La", "Y", "Y", "Y", "La", "La", "La", "La", "Y", "Y", "Y"], "cell": [[5.46, 0.0, 0.0], [0.0, 5.46, 0.0], [0.0, 0.0, 45.928954]], "positions": [[1.344354, 1.38565, 0.000139], [1.344354, 1.38565, 8.02682], [1.344354, 1.38565, 16.053501], [4.114879, 1.384893, 8.026611], [4.114879, 1.384893, 16.053292], [1.345121, 4.075107, 7e-05], [1.345121, 4.075107, 8.026751], [1.345121, 4.075107, 16.053432], [4.115646, 4.07435, 8.026542], [4.115646, 4.07435, 16.053223], [5.459899, 5.459978, 2.00667], [5.459899, 5.459978, 10.033351], [5.459899, 5.459978, 18.060032], [2.730203, 2.730006, 2.00667], [2.730203, 2.730006, 10.033351], [2.730203, 2.730006, 18.060032], [1.344354, 1.38565, 4.013201], [1.344354, 1.38565, 12.039882], [1.344354, 1.38565, 20.066563], [4.114879, 1.384893, 4.01341], [4.114879, 1.384893, 12.040091], [4.114879, 1.384893, 20.066772], [1.345121, 4.075107, 4.01327], [1.345121, 4.075107, 12.039951], [1.345121, 4.075107, 20.066632], [4.115646, 4.07435, 4.01348], [4.115646, 4.07435, 12.040161], [4.115646, 4.07435, 20.066842], [0.000101, 2.2e-05, 6.02001], [0.000101, 2.2e-05, 14.046691], [2.729797, 2.729994, 6.02001], [2.729797, 2.729994, 14.046691], [2.729797, 2.729994, 22.073372], [0.0, 0.0, 0.0], [0.0, 0.0, 8.026681], [0.0, 0.0, 16.053362], [2.73, 2.73, 8.026681], [2.73, 2.73, 16.053362], [0.0, 0.0, 4.01334], [0.0, 0.0, 12.040021], [0.0, 0.0, 20.066702], [2.73, 2.73, 4.01334], [2.73, 2.73, 12.040021], [2.73, 2.73, 20.066702], [2.729988, 1.4e-05, 2.00667], [2.729988, 1.4e-05, 10.033351], [2.729988, 1.4e-05, 18.060032], [3.2e-05, 2.73, 2.00667], [3.2e-05, 2.73, 10.033351], [3.2e-05, 2.73, 18.060032], [2.730012, 5.459986, 6.02001], [2.730012, 5.459986, 14.046691], [5.459968, 2.73, 6.02001], [5.459968, 2.73, 14.046691], [5.459968, 2.73, 22.073372], [1.18827, 1.546754, 23.608036], [1.18827, 1.546754, 30.948215], [1.18827, 1.546754, 38.288394], [3.977976, 1.242654, 24.139499], [3.977976, 1.242654, 31.479678], [3.977976, 1.242654, 38.819857], [3.977976, 1.242654, 0.231081], [1.482024, 4.217346, 23.677337], [1.482024, 4.217346, 31.017516], [1.482024, 4.217346, 38.357695], [4.27173, 3.913246, 24.2088], [4.27173, 3.913246, 31.548979], [4.27173, 3.913246, 38.889158], [4.27173, 3.913246, 0.300382], [0.327507, 0.165526, 25.743463], [0.327507, 0.165526, 33.083642], [0.327507, 0.165526, 40.423821], [2.30547, 2.721962, 25.743463], [2.30547, 2.721962, 33.083642], [2.30547, 2.721962, 40.423821], [1.18827, 1.546754, 27.87889], [1.18827, 1.546754, 35.219069], [1.18827, 1.546754, 42.559248], [3.977976, 1.242654, 27.347426], [3.977976, 1.242654, 34.687605], [3.977976, 1.242654, 42.027784], [1.482024, 4.217346, 27.809589], [1.482024, 4.217346, 35.149768], [1.482024, 4.217346, 42.489947], [4.27173, 3.913246, 27.278125], [4.27173, 3.913246, 34.618304], [4.27173, 3.913246, 41.958483], [5.132493, 5.294474, 22.073373], [5.132493, 5.294474, 29.413552], [5.132493, 5.294474, 36.753731], [5.132493, 5.294474, 44.09391], [3.15453, 2.738038, 29.413552], [3.15453, 2.738038, 36.753731], [3.15453, 2.738038, 44.09391], [0.0, 0.0, 23.908418], [0.0, 0.0, 31.248597], [0.0, 0.0, 38.588776], [2.73, 2.73, 23.908418], [2.73, 2.73, 31.248597], [2.73, 2.73, 38.588776], [2.73, 2.73, 0.0], [0.0, 0.0, 27.578507], [0.0, 0.0, 34.918686], [0.0, 0.0, 42.258865], [2.73, 2.73, 27.578507], [2.73, 2.73, 34.918686], [2.73, 2.73, 42.258865], [2.753115, 5.326279, 25.743463], [2.753115, 5.326279, 33.083642], [2.753115, 5.326279, 40.423821], [5.441547, 2.515519, 25.743463], [5.441547, 2.515519, 33.083642], [5.441547, 2.515519, 40.423821], [2.706885, 0.133721, 22.073373], [2.706885, 0.133721, 29.413552], [2.706885, 0.133721, 36.753731], [2.706885, 0.133721, 44.09391], [0.018453, 2.944481, 29.413552], [0.018453, 2.944481, 36.753731], [0.018453, 2.944481, 44.09391]]}, "structure_after_relaxing_A": {"symbols": ["O", "O", "O", "O", "O", "O", "O", "O", "O", "O", "O", "O", "O", "O", "O", "O", "O", "O", "O", "O", "O", "O", "O", "O", "O", "O", "O", "O", "O", "O", "O", "O", "O", "Ti", "Ti", "Ti", "Ti", "Ti", "Ti", "Ti", "Ti", "Ti", "Ti", "Ti", "Ba", "Ba", "Ba", "Sr", "Sr", "Sr", "Ba", "Ba", "Sr", "Sr", "Sr", "O", "O", "O", "O", "O", "O", "O", "O", "O", "O", "O", "O", "O", "O", "O", "O", "O", "O", "O", "O", "O", "O", "O", "O", "O", "O", "O", "O", "O", "O", "O", "O", "O", "O", "O", "O", "O", "O", "O", "Al", "Al", "Al", "Al", "Al", "Al", "Al", "Al", "Al", "Al", "Al", "Al", "Al", "La", "La", "La", "Y", "Y", "Y", "La", "La", "La", "La", "Y", "Y", "Y"], "cell": [[5.46, 0.0, 0.0], [0.0, 5.46, 0.0], [0.0, 0.0, 45.928954]], "positions": [[1.357933, 1.434084, -0.196793], [1.344354, 1.38565, 8.02682], [1.332, 1.392379, 16.032231], [4.114879, 1.384893, 8.026611], [4.106815, 1.380881, 16.074246], [1.390039, 4.0768, -0.161102], [1.345121, 4.075107, 8.026751], [1.346513, 4.081953, 16.03526], [4.115646, 4.07435, 8.026542], [4.118614, 4.067343, 16.078712], [5.538818, 5.4922, 2.009727], [5.459899, 5.459978, 10.033351], [5.513162, 5.460167, 18.063879], [2.62743, 2.722716, 2.004395], [2.730203, 2.730006, 10.033351], [2.653706, 2.719889, 18.060414], [1.336474, 1.388653, 4.056728], [1.344354, 1.38565, 12.039882], [1.473313, 1.264981, 20.231338], [4.110797, 1.390427, 3.9855], [4.114879, 1.384893, 12.040091], [4.20081, 1.441172, 19.989507], [1.333882, 4.082841, 4.038413], [1.345121, 4.075107, 12.039951], [1.332353, 4.034283, 20.174044], [4.109765, 4.084606, 3.972141], [4.115646, 4.07435, 12.040161], [4.05353, 4.147298, 20.00046], [-0.017133, -0.000595, 6.016144], [0.000101, 2.2e-05, 14.046691], [2.744641, 2.736232, 6.032262], [2.729797, 2.729994, 14.046691], [2.92119, 2.741555, 22.010552], [-0.036276, 0.032292, 0.084797], [0.0, 0.0, 8.026681], [0.004937, 0.002073, 16.052207], [2.73, 2.73, 8.026681], [2.720112, 2.73015, 16.059385], [0.000809, 0.011299, 4.054231], [0.0, 0.0, 12.040021], [-0.013856, -0.006329, 20.085681], [2.712225, 2.736194, 3.956445], [2.73, 2.73, 12.040021], [2.752383, 2.725865, 20.10013], [2.731845, 0.00662, 2.022194], [2.729988, 1.4e-05, 10.033351], [2.734009, 0.001746, 18.053305], [-0.012324, 2.74974, 2.0301], [3.2e-05, 2.73, 10.033351], [-0.008577, 2.738153, 18.028777], [2.727671, 5.463166, 6.022937], [2.730012, 5.459986, 14.046691], [5.454799, 2.734608, 6.026378], [5.459968, 2.73, 14.046691], [5.476227, 2.715849, 22.076968], [1.393452, 1.341014, 23.702467], [1.18827, 1.546754, 30.948215], [1.190832, 1.544318, 38.284544], [4.093952, 1.326719, 24.07856], [3.977976, 1.242654, 31.479678], [3.981348, 1.243169, 38.818206], [4.109392, 1.399708, 0.081006], [1.453757, 4.143371, 23.733416], [1.482024, 4.217346, 31.017516], [1.480617, 4.213142, 38.363168], [4.181178, 4.008818, 24.139361], [4.27173, 3.913246, 31.548979], [4.270769, 3.913014, 38.892508], [4.128751, 4.060448, 0.152987], [0.297546, 0.146791, 25.757587], [0.327507, 0.165526, 33.083642], [0.325029, 0.17288, 40.418539], [2.335426, 2.703237, 25.756582], [2.30547, 2.721962, 33.083642], [2.31018, 2.706101, 40.425521], [1.170524, 1.563965, 27.870081], [1.18827, 1.546754, 35.219069], [1.160229, 1.564812, 42.570695], [3.966897, 1.229344, 27.355377], [3.977976, 1.242654, 34.687605], [3.952687, 1.208388, 42.059115], [1.501746, 4.232639, 27.797328], [1.482024, 4.217346, 35.149768], [1.514625, 4.243202, 42.464346], [4.293956, 3.890988, 27.279221], [4.27173, 3.913246, 34.618304], [4.304306, 3.880626, 41.96611], [5.249316, 5.425418, 22.016946], [5.134585, 5.290505, 29.413351], [5.132493, 5.294474, 36.753731], [5.189694, 5.292459, 44.057733], [3.152845, 2.739347, 29.414604], [3.15453, 2.738038, 36.753731], [3.108288, 2.768645, 44.079942], [0.040426, -0.037158, 23.917432], [0.0, 0.0, 31.248597], [0.001814, 0.00138, 38.584735], [2.722316, 2.69737, 23.923952], [2.73, 2.73, 31.248597], [2.730955, 2.724699, 38.58791], [2.754796, 2.759996, 0.0326], [-0.005857, -0.005792, 27.579231], [0.0, 0.0, 34.918686], [0.016699, -0.008943, 42.237538], [2.740176, 2.739398, 27.579194], [2.73, 2.73, 34.918686], [2.712021, 2.713498, 42.262876], [2.744656, 5.364543, 25.707804], [2.753115, 5.326279, 33.083642], [2.762174, 5.314106, 40.426665], [5.45497, 2.521971, 25.756058], [5.441547, 2.515519, 33.083642], [5.444155, 2.512111, 40.421584], [2.732682, -0.012952, 22.083354], [2.703882, 0.139484, 29.407135], [2.706885, 0.133721, 36.753731], [2.719937, 0.076235, 44.128144], [0.017869, 2.945941, 29.412039], [0.018453, 2.944481, 36.753731], [-0.030647, 2.907858, 44.111167]]}}, "run_times": ["r²SCAN relaxation of a strained layer in the DFT code, 4 runs (20 atoms): 41 to 60 s each on 16 vCPUs (AMD EPYC, Intel Xeon).", "r²SCAN bands and permittivity of a strained layer in the DFT code, 2 runs (20 atoms): 95 to 109 s each on 16 vCPUs (Intel Xeon).", "r²SCAN, HSE06, dielectric-dependent hybrid and spin–orbit levels of a strained layer in the DFT code, 2 runs (20 atoms): 197 to 279 s each on 16 vCPUs (Intel Xeon).", "r²SCAN relaxation of the superlattice (120 atoms): 446 s on 16 vCPUs (Intel Xeon)."]}